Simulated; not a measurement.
{"formula": "PaO2Br", "space_group": "Cmcm", "property": "spin–orbit splittings at the band edges", "method": {"name": "r²SCAN with spin–orbit coupling", "program": "dft", "known_error": "In our tests on 11 semiconductors with no atom heavier than tellurium, r²SCAN's split-off energies were typically 5% under the measured ones (in Carrier and Wei, arXiv:cond-mat/0403409), while its gaps are usually too narrow, and its spin splittings have had only one test against measurement (Sakano et al., arXiv:1205.3005)."}, "notes": ["The bands, and so the gap, were made self-consistent with spin–orbit coupling, with no atom moved.", "The crystal has an inversion, which with time reversal keeps every level twofold, so no band's spins are split.", "Coordinates of k are in the reciprocal axes of the conventional cell.", "The remaining notes are on the crystal's structure and ground state.", "Few compounds of Pa have been made, so a missing competing phase is likelier than usual.", "Where empty 5f levels set the gap, that in r²SCAN+rVV10 can be far narrower than a hybrid functional's, and we haven't tested it against measurement.", "With spin–orbit coupling a gap in r²SCAN+rVV10 is usually too narrow, so it needn't be nearer the real one than the gap without."], "structure": {"cell": {"a": 4.165, "b": 20.243, "c": 4.037}, "sites": [["Pa", "4c", 0, 0.0783, 0.25], ["O", "4c", 0, 0.5787, 0.25], ["O", "4c", 0, 0.9642, 0.25], ["Br", "4c", 0, 0.8136, 0.25]], "relaxed_in": "r²SCAN+rVV10", "starting_structure": "a guess, made by putting other elements into another crystal's structure, and relaxing or resizing it with learned potentials"}, "values": {"r²SCAN_gap_without_the_coupling_eV": 2.61, "r²SCAN_gap_with_the_coupling_eV": 2.24, "valence_top_at": "Γ", "conduction_bottom_at": "near k = (0.5, 0.46, 0.1)", "valence_spin_splitting_meV": 0, "valence_spin_splitting_coefficient_α_eV_Å": 0, "conduction_spin_splitting_meV": 0, "conduction_spin_splitting_coefficient_α_eV_Å": 0}, "ground_state": {"method": "r²SCAN+rVV10", "program": "dft", "energy_above_hull_meV_per_atom": 0, "magnetic_order": "none"}, "notes_on_the_results": {"notes": ["Without the coupling, neither edge is a threefold level that lies clear of the other bands, so no split-off energy is given."]}, "run_times": {"this_property": ["r²SCAN single point, 2 runs (8 atoms): 7 s (60 k-points) and 11 s (270 k-points) on 4 vCPUs (AMD EPYC).", "r²SCAN single point with band energies, 3 runs (8 atoms, 60 k-points): from 7 s (bands at 18 k-points) to 10 s (bands at 84 k-points) on 4 vCPUs, summing to 25 s.", "r²SCAN+SOC single point with band energies (8 atoms, 60 k-points, with a search for the band edges over many further k-points): 12 s on 16 vCPUs (AMD EPYC).", "Together these used 6.1 vCPU-minutes."]}}